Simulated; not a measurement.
{"formula": "Ag2Ga2Te3Se", "space_group": "C2", "property": "point defect", "of": {"defect": "F on Te's site", "site": ["Te", "2a", 0, 0.7118, 0]}, "method": {"name": "HSE06 supercell at one k-point, with the atoms held where r²SCAN+rVV10 left them after a search in PBEsol, and corrected for its size", "program": "VASP 6.6.1, with our DFT code for the band gap and the permittivities, and pydefect 0.10.1 for the correction", "known_error": "Twenty donors' levels were 0.13 eV from measured ones on average, but the eight deeper than 0.1 eV were 0.3 off and the worst 1.2."}, "notes": ["Only the nearest neighbours are listed, so longer bonds may be left out.", "The remaining notes are on the crystal's structure and ground state.", "r²SCAN+rVV10 puts Cu's and Ag's filled d levels too high, so such a compound's gap is typically 0.6 to 1.1 eV too narrow, and can close.", "With spin–orbit coupling a gap in r²SCAN+rVV10 is usually too narrow, so it needn't be nearer the real one than the gap without."], "caution": "Some of these results are doubtful; see the notes after them.", "structure": {"cell": {"a": 13.197, "b": 6.291, "c": 6.198, "beta": 117.02}, "sites": [["Ag", "4c", 0.1179, 0, 0.857], ["Ga", "4c", 0.1218, 0.4778, 0.3822], ["Te", "2a", 0, 0.7118, 0], ["Te", "4c", 0.2499, 0.7345, 0.7341], ["Se", "2b", 0, 0.2663, 0.5]], "relaxed_in": "r²SCAN+rVV10", "starting_structure": "a calculated one from the Open Quantum Materials Database"}, "values": {"host_band_gap_eV": 1.26, "stable_charges": [1, -1], "transition_levels": [{"charges": "+1/-1", "above_valence_band_eV": 0.86, "below_conduction_band_eV": 0.4}]}, "ground_state": {"method": "r²SCAN+rVV10", "program": "our DFT code", "energy_above_hull_meV_per_atom": 9, "magnetic_order": "none"}, "notes_on_the_results": {"notes": ["Charges from +1 to −1 were calculated, in a supercell of 48 atoms whose images lie 11.6 Å apart. There, at one mean-value k-point, away from Γ, VASP relaxed ten defect structures with PBEsol, and then, with r²SCAN+rVV10, the best at each charge that the defect held. A relaxation stops, often at its first step in the second functional, once it is predicted to gain under 4 meV more in the first or 8 meV in the second, and that gain is counted. One that runs out of steps may have up to 50 meV left. The size correction (after Kumagai and Oba) uses a static permittivity of 11.6 to 12.0 by axis. Of two sites it is on the one that is lowest at a charge of +1, by 0.12 eV in PBEsol. Its other charges were started only there, and on another site its levels may differ.", "VASP then ran HSE06 on three of the defect's structures and on the perfect cell, with the atoms held. Those are the states that were stable in r²SCAN or might become so, and the hybrid hasn't tested any other charge. The valence-band top is the perfect cell's highest level, moved by r²SCAN's step from its k-point to the true top, and the gap of 1.3 eV is HSE06's by our DFT code. These values leave out spin–orbit coupling, which narrows the ground state's gap by 0.14 eV.", "As the Fermi level rises through the gap, the defect's charge goes from +1 to −1. (+1/−1) lies 0.86 eV above the valence-band top and 0.40 eV below the conduction-band bottom. It takes more than one electron at once (negative U), and there the charge 0 lies 0.34 eV higher.", "Counting from the valence-band top, the study from r²SCAN+rVV10's energies, in the same gap, has (+1/−1) at 0.74 eV.", "At a charge of +1, it has 2 Ga at 2.01 Å, where Te had 2 Ga at 2.63 Å and 2 Ag at 2.78 Å (of which 2 Ag are now 4.15 Å away), and lies 1.1 Å off the site. At a charge of −1, it has 2 Ga at 1.84 to 2.62 Å, where Te had 2 Ga at 2.63 Å and 2 Ag at 2.78 Å (of which 2 Ag are now 3.17 to 3.38 Å away), and lies 1.1 Å off the site, and one Ga atom has moved 1.2 Å towards the defect's site."]}, "run_times": {"this_property": ["Our DFT code, r²SCAN single point, 2 runs (8 atoms): 12 s (48 k-points) and 27 s (180 k-points) on 4 vCPUs (AMD EPYC).", "Our DFT code, r²SCAN single point with band energies (8 atoms, 120 k-points, bands at 157 k-points): 16 s on 16 vCPUs (AMD EPYC).", "Our DFT code, r²SCAN single point with band energies, 2 runs (8 atoms): 22 s (120 k-points, bands at 5 k-points) and 23 s (75 k-points, bands at 4 k-points) on 4 vCPUs (AMD EPYC).", "Our DFT code, HSE06 single point with band energies (8 atoms, 75 k-points, bands at 1 k-point): 2.2 min on 16 vCPUs (AMD EPYC).", "Our DFT code, HSE06 single point (8 atoms, 75 k-points): 2.1 min on 16 vCPUs (AMD EPYC).", "Our DFT code, r²SCAN DFPT Γ-point phonons, permittivity and Born charges with their ground state (8 atoms, 180 k-points, further k-points of its own for the field's response): 4.6 min on 16 vCPUs (AMD EPYC).", "pydefect, finite-size charge corrections, 12 runs: 1 to 3 s each on 4 vCPUs, summing to 29 s.", "Its runs, timed or not, include those on the perfect crystal, and the semilocal search for the defect's structures."]}}